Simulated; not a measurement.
{"formula": "SrMn2(PO4)2", "space_group": "P-1", "property": "surface energy and band edges", "of": {"face": "(0 1 1)", "termination": "Mn (out of Mn2O), with MnO (out of Mn2O) at 0.14 Å and O at 0.34 Å beneath it as cut"}, "method": {"name": "r²SCAN+U (U = 1.7 eV on Mn) on a slab", "program": "dft"}, "notes": ["The cut isn't flat, but goes round some atoms.", "The cut breaks 17.5 Mn–O (2.08 to 2.18 Å) bonds per nm², for the two new faces together.", "With a U, the d or f electrons at a face may have several states, and no other was sought.", "The slab is bare and stoichiometric. A learned potential (PET-OMat) chose its cut and starting positions, from which r²SCAN+U relaxed it, with its middle held.", "The remaining notes are on the crystal's structure and ground state.", "In our tests on oxides of divalent Mn or Ni, the gap in r²SCAN with a U was mostly too narrow, by up to 1.8 eV.", "r²SCAN+U can choose the wrong magnetic order, or give one to a crystal that really has none."], "caution": "Some of these results are doubtful; see the notes after them.", "values": {"surface_energy_J_per_m2": null, "ionisation_energy_eV": null, "electron_affinity_eV": null}, "structure": {"cell": {"a": 8.863, "b": 9.179, "c": 9.051, "alpha": 69.04, "beta": 89.92, "gamma": 89.34}, "sites": [["Sr", "2i", 0.2405, 0.198, 0.3172], ["Sr", "2i", 0.2637, 0.6141, 0.8951], ["Mn", "2i", 0.1042, 0.7423, 0.483], ["Mn", "2i", 0.216, 0.9006, 0.1138], ["Mn", "2i", 0.2635, 0.383, 0.6225], ["Mn", "2i", 0.424, 0.0083, 0.7459], ["P", "2i", 0.074, 0.5315, 0.2721], ["P", "2i", 0.0802, 0.9529, 0.7318], ["P", "2i", 0.4269, 0.2186, 0.9656], ["P", "2i", 0.4383, 0.7466, 0.5502], ["O", "2i", 0.0655, 0.8087, 0.6823], ["O", "2i", 0.0763, 0.9632, 0.2981], ["O", "2i", 0.0931, 0.3985, 0.4397], ["O", "2i", 0.0949, 0.4389, 0.7641], ["O", "2i", 0.1165, 0.8931, 0.9084], ["O", "2i", 0.1533, 0.4749, 0.1529], ["O", "2i", 0.1502, 0.6795, 0.2805], ["O", "2i", 0.2018, 0.0629, 0.6314], ["O", "2i", 0.3116, 0.6234, 0.5903], ["O", "2i", 0.3278, 0.1064, 0.0988], ["O", "2i", 0.3809, 0.2073, 0.8057], ["O", "2i", 0.3907, 0.8852, 0.402], ["O", "2i", 0.4151, 0.383, 0.9633], ["O", "2i", 0.4077, 0.8426, 0.9938], ["O", "2i", 0.4089, 0.3229, 0.469], ["O", "2i", 0.4532, 0.7999, 0.6936]], "relaxed_in": "r²SCAN+U (U = 1.7 eV on Mn)", "starting_structure": "a calculated one from the Materials Project", "slab": {"atoms": 156, "thickness_A": 22.5, "surface_cell": {"a": 8.86, "b": 10.33, "gamma": 89.5}}}, "ground_state": {"method": "r²SCAN+U", "program": "dft", "energy_above_hull_meV_per_atom": 0, "magnetic_order": "ferrimagnetic"}, "notes_on_the_results": {"notes": ["More than 3.5 Å below the face, neighbouring atoms move 0.6 Å against each other as the slab relaxes, so it may no longer be a piece of this crystal. So its figures are unreliable, and none is given as a value.", "The remaining notes are on the crystal's structure and ground state.", "Its opposed Mn moments are equal, as in an antiferromagnet, and it counts as ferrimagnetic only because no symmetry relates their sites."], "on_the_method": {"known_error": "None applies, since it gives no value."}}, "run_times": {"this_property": ["The learned potential PET-OMat, first guess at the structure, which DFT may not use (52 atoms): 17 s on 4 vCPUs (AMD EPYC).", "The learned potential PET-OMat, screening and relaxations of candidate slabs, 6 runs: from 7 s (at most 96 atoms) to 35 min (at most 200 atoms, 13 faces) on 16 vCPUs (AMD EPYC), summing to 43 min.", "r²SCAN+U relaxation in a fixed cell, 7 runs (4 k-points, spin-polarised, cell with vacuum): from 1.9 min (104 atoms, 7 steps) to 6.9 min (156 atoms, 10 steps) on 16 vCPUs (AMD EPYC), summing to 21 min.", "r²SCAN+U single point, 13 runs (spin-polarised): from 28 s (52 atoms, 3×3×3 k-mesh) to 11 min (156 atoms, 9 k-points, cell with vacuum) on 16 vCPUs (AMD EPYC), summing to 40 min.", "r²SCAN+U single point (156 atoms, 36 k-points, spin-polarised, cell with vacuum): 17 min on 32 vCPUs (AMD EPYC).", "r²SCAN+U single point with band energies, 5 runs (spin-polarised): from 16 s (52 atoms, 8 k-points, bands at 1 k-point) to 11 min (156 atoms, 9 k-points, bands at 14 k-points, cell with vacuum) on 16 vCPUs (AMD EPYC), summing to 28 min.", "HSE06 single point with band energies (52 atoms, 8 k-points, bands at 1 k-point, spin-polarised): 65 s on 32 vCPUs (AMD EPYC).", "HSE06 single point (104 atoms, 4 k-points, spin-polarised, cell with vacuum): 6.6 min on 16 vCPUs (AMD EPYC).", "Together these used 47 vCPU-hours.", "These runs were for 4 cuts of its faces together."]}}